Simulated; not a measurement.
{"formula": "ZnIn9Bi2", "space_group": "P4/mmm", "property": "optical response and colour of a metal", "method": {"name": "r²SCAN", "program": "dft", "known_error": "In our tests on 21 metals, its reflectance near 633 nm missed the measured one by 4 percentage points in the median, but by 19 to 28 in copper, TiN and AuAl₂, and in an earlier test by 38 in VN."}, "notes": ["The spectrum is that of independent particles, without local fields or spin–orbit coupling. The free electrons' damping isn't calculated, but taken as 0.1 eV. The transitions between bands are smeared by 0.1 eV, and their lifetimes, which would smooth peaks and dips, are left out.", "A reflectance is a flat surface's at normal incidence, and the colour is that of its mirror reflection in daylight. They and ε are means over polarisations. The film is free-standing and has that mean ε, and the sunlight is AM1.5G. The sphere is far smaller than the wavelength, and a value for a range is a mean over photon energy.", "The lowest plasmon is taken as the first energy at which ε₁ rises through zero with an ε₂ under 2, or under 5 if that zero is sharp. The strongest peak of energy loss can lie far higher. Over 8 eV ε₁ often grazes zero, so the plasmon can be many eV wide, and another zero could have counted. Its energy hasn't been tested against measurement."], "caution": "The crystal's structure or ground state is in some doubt; see the notes after the results.", "values": {"unscreened_plasma_energy_of_free_electrons_eV": 6.71, "least_unscreened_plasma_energy_over_polarisations_eV": 4.06, "polarisation_of_plasmon_and_onset": "across c", "lowest_plasmon_eV": 11.18, "interband_onset_eV": null, "reflectance_percent": {"450 nm": 84, "550 nm": 84, "633 nm": 85, "650 nm": 85}, "permittivity_at_633_nm": {"ε1": -35, "ε2": 22}, "interband_ε2": {"0.5 eV": 170, "0.75 eV": 118, "1 eV": 73, "1.25 eV": 61, "1.5 eV": 42, "2 eV": 21, "3 eV": 7.2, "5 eV": 2.0}, "plasmonic_quality_−ε1/ε2_at_633_nm": 1.6, "colour_CIELAB": {"L*": 94, "a*": 0, "b*": 0, "C*": 0}, "sunlight_absorbed_by_an_opaque_piece_percent": 15, "daylight_through_a_10_nm_film_percent": 14, "width_of_hyperbolic_range_eV": 0.0, "absorption_of_a_small_sphere_in_water_um2_per_um3": {"400 to 700 nm": 5.8, "700 to 1350 nm": 1.4}, "mean_interband_ε2_from_800_to_2500_nm": 88}, "structure": {"cell": {"a": 4.377, "c": 16.799}, "sites": [["Zn", "1a", 0, 0, 0], ["In", "1c", 0.5, 0.5, 0], ["In", "2e", 0, 0.5, 0.5], ["In", "2h", 0.5, 0.5, 0.2912], ["In", "4i", 0, 0.5, 0.1417], ["Bi", "2g", 0, 0, 0.3495]], "relaxed_in": "r²SCAN", "starting_structure": "a calculated one from the Alexandria database"}, "ground_state": {"method": "r²SCAN", "program": "dft", "energy_above_hull_meV_per_atom": 84, "magnetic_order": "none"}, "notes_on_the_results": {"notes": ["The free electrons' plasma energy is 6.71 eV (7.7 across c and 4.1 along c). The plasmon is given for light polarised across c, where the crystal conducts best. With the transitions between bands, the lowest plasmon lies at 11.18 eV, where that polarisation's ε₁ rises through zero and ε₂, with the free electrons' part, is 0.30.", "For light polarised across c, the ε₂ of the transitions between bands is already over 1 at 0.3 eV, the lowest energy that is looked at, so no onset is given. A clear window, in which it stays under 1 just above the plasmon, is looked for only where the plasmon lies under 5 eV.", "At 633 nm, depending on the polarisation, it reflects 87% across c and 79% along c, a contrast of 8 points.", "The absorption of a small sphere of it in water has no strong, clear peak between 0.5 and 5 eV, but rises to 95 μm² per μm³ by 5 eV. The sphere's plasmon needs ε₁ near −3.5 and a small ε₂.", "From 0.34 eV to 0.66 eV, ε₁ is negative for one polarisation and positive for another. But to count as hyperbolic it has to be larger in size than ε₂ in both, and no such range is 0.05 eV wide. Within that stretch it comes nearest at 0.48 eV, where ε is −260 + 229i across c and 45 + 180i along c.", "The remaining notes are on the crystal's structure and ground state.", "The crystal's relaxation moved far from the starting structure."]}, "run_times": {"this_property": ["r²SCAN single point with independent-particle optics (12 atoms, 196 k-points, 98-point k-mesh for the optics, 173 bands, k·p interpolation between the k-points): 1.7 min on 4 vCPUs (AMD EPYC)."]}}